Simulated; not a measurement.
{"formula": "CaTe3O8", "space_group": "C2/c", "property": "Seebeck coefficient against doping and temperature", "of": {"carriers": "holes"}, "method": {"name": "Boltzmann equation at a constant relaxation time, on r²SCAN's bands with spin–orbit coupling", "program": "The DFT code and BoltzTraP2 26.3.1", "known_error": "In our only tests with gaps over 1 eV in r²SCAN, on three oxides and TiCoSb, whose gaps reach 2.2 eV, it fell short of all 14 measured coefficients, typically by a third. Our checks add no k-points between the lines that a note describes, so a value can occasionally be off by several times what they show, above all where many bands cross near an edge, as in a supercell."}, "notes": ["Each mass is that of one parabolic band with as many holes and the same conductivity or Seebeck coefficient.", "The values without an axis are for grains of all orientations side by side. In so low a symmetry the axes are the conductivity's principal ones, which are found anew at each doping and temperature.", "While one sign of carrier conducts, the coefficient depends on how the relaxation time changes with energy, and not on its length. The second set of values has scattering in proportion to the density of states, which in doped crystals missed measurements by more, nearly always falling short, and sometimes had the wrong sign.", "The highest power factor is sought among the dopings of 10¹⁷ to 10²¹ per cm³ that give the coefficient the carriers' own sign, and leave the Fermi level within 0.5 eV of the gap.", "Doping only moves the Fermi level in the static crystal's bands, which is crude at 10²¹ per cm³. Phonon drag and polarons are left out, and whether the crystal can be so doped or so heated isn't calculated.", "The remaining notes are on the crystal's structure and ground state.", "The gap in r²SCAN is typically 20 to 30% too narrow, by our tests."], "structure": {"cell": {"a": 12.58, "b": 5.693, "c": 10.031, "beta": 115.74}, "sites": [["Ca", "4e", 0, 0.4382, 0.25], ["Te", "4a", 0, 0, 0], ["Te", "8f", 0.2161, 0.0881, 0.858], ["O", "8f", 0.0804, 0.2181, 0.6619], ["O", "8f", 0.0989, 0.2415, 0.118], ["O", "8f", 0.1047, 0.0917, 0.4078], ["O", "8f", 0.1842, 0.3954, 0.9104]], "relaxed_in": "r²SCAN", "starting_structure": "a measured one from the Crystallography Open Database"}, "values": {"net_doping_per_cm3": [1e+18, 1e+19, 1e+20, 1e+21], "seebeck_coefficient_microvolt_per_K": {"300 K": [689, 490, 292, 95], "600 K": [736, 537, 338, 136], "900 K": [760, 562, 363, 161]}, "seebeck_coefficient_with_scattering_by_density_of_states_microvolt_per_K": {"300 K": [691, 493, 296, 104], "600 K": [742, 543, 345, 142], "900 K": [761, 562, 363, 158]}, "seebeck_coefficient_by_axis_microvolt_per_K": {"best conducting": {"300 K": [690, 491, 292, 95], "600 K": [736, 538, 339, 137], "900 K": [760, 561, 362, 160]}, "second": {"300 K": [688, 490, 291, 95], "600 K": [736, 537, 339, 137], "900 K": [760, 562, 363, 161]}, "third": {"300 K": [685, 486, 288, 94], "600 K": [732, 534, 335, 133], "900 K": [761, 562, 364, 164]}}, "conductivity_over_relaxation_time_1e18_per_ohm_m_s": {"300 K": [0.022, 0.22, 2.2, 20], "600 K": [0.02, 0.2, 2.0, 18], "900 K": [0.018, 0.18, 1.8, 16]}, "conductivity_over_relaxation_time_by_axis_1e18_per_ohm_m_s": {"best conducting": {"300 K": [0.047, 0.47, 4.6, 43], "600 K": [0.042, 0.42, 4.2, 39], "900 K": [0.037, 0.37, 3.7, 34]}, "second": {"300 K": [0.013, 0.12, 1.2, 11], "600 K": [0.011, 0.11, 1.1, 10], "900 K": [0.0099, 0.099, 0.98, 9.1]}, "third": {"300 K": [0.0082, 0.081, 0.8, 7.2], "600 K": [0.0071, 0.071, 0.7, 6.4], "900 K": [0.0062, 0.062, 0.62, 5.7]}}, "fermi_level_below_the_valence_band_top_eV": {"300 K": [-0.15, -0.09, -0.03, 0.06], "600 K": [-0.35, -0.23, -0.1, 0.04], "900 K": [-0.55, -0.37, -0.19, 0.02]}, "conductivity_mass_in_electron_masses": {"300 K": [1.3, 1.3, 1.3, 1.4], "600 K": [1.4, 1.4, 1.4, 1.5], "900 K": [1.6, 1.6, 1.6, 1.7]}, "seebeck_mass_in_electron_masses": {"300 K": [4.5, 4.5, 4.4, 3.4], "600 K": [3.3, 3.3, 3.2, 2.7], "900 K": [2.6, 2.6, 2.6, 2.2]}, "highest_power_factor_over_relaxation_time_1e10_W_per_m_K2_s": {"300 K": 26, "600 K": 38, "900 K": 44}, "doping_at_that_power_factor_per_cm3": {"300 K": 4e+20, "600 K": 6e+20, "900 K": 7e+20}, "seebeck_coefficient_at_that_power_factor_microvolt_per_K": {"300 K": 179, "600 K": 184, "900 K": 188}, "gap_of_these_bands_eV": 2.88}, "ground_state": {"method": "r²SCAN", "program": "dft", "energy_above_hull_meV_per_atom": 0, "magnetic_order": "none"}, "notes_on_the_results": {"notes": ["The bands have a gap of 2.88 eV, against a gap of 2.92 eV without spin–orbit coupling.", "Within 0.3 eV of their top, the valence bands have maxima at the zone-boundary point k = (0.5, 0.5, −0.5) (one valley). Here k is in the reciprocal axes of the conventional cell. Valleys with a barrier of under 15 meV between them count as one. Where two bands cross, the interpolation can make the crossing look like a valley.", "The sums count the calculated bands' states within 1.2 eV of the band edges, with BoltzTraP2's limit on the Fermi function's argument (fd._FD_XMAX) set to 60. For the second set, our script finds the mean squared velocity at each energy in bins of 0.005 meV, on up to eight randomly shifted k-meshes.", "BoltzTraP2 interpolated the bands from 986 k-points that symmetry leaves distinct, and misses further points near the edges by about 1 meV. The crystal's lattice planes lie up to 9.0 Å apart, so each k-point near a band edge was put on a line of 12 across the zone, at right angles to those planes. As a check, the sums were repeated with lines of half as many, and with a Fourier series that is smoother from one line to the next, each time with other random shifts. That changes the given tables of Seebeck coefficients and conductivities by 1% or less, with a coefficient's size taken as at least 86 μV/K and at most 500.", "The remaining notes are on the crystal's structure and ground state.", "An estimate puts this formula's other structure higher. It rests on a stored DFT result in the DFT code's r²SCAN+rVV10, shifted by a fit to the scale of the DFT code's r²SCAN. Only the shift depends on a structure that a learned potential relaxed."]}, "run_times": {"this_property": ["r²SCAN+SOC single point with band energies, 4 runs (24 atoms, 30 k-points): from 31 s (bands at 36 k-points) to 1.9 min (bands at 173 k-points) on 16 vCPUs (AMD EPYC), summing to 4.9 min.", "r²SCAN+SOC single point with band energies, 3 runs (24 atoms, 30 k-points): from 84 s (bands at 183 k-points) to 4.7 min (bands at 184 k-points) on 16 vCPUs (Intel Xeon), summing to 9.7 min.", "BoltzTraP2, band interpolation and Boltzmann transport, 3 runs (24 atoms, 12 bands): from 9 s to 15 s (both of those: 986 irreducible k-points) on 4 vCPUs (AMD EPYC), summing to 36 s.", "BoltzTraP2, band interpolation and search for valleys (24 atoms, 12 bands, 442 irreducible k-points): 3 s on 4 vCPUs (AMD EPYC).", "Together these used 3.9 vCPU-hours."]}}